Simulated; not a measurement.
{"formula": "Ba2ScAlSe5", "space_group": "Cmc2_1", "property": "electric field gradients and quadrupole couplings", "method": {"name": "r²SCAN+rVV10", "program": "dft", "known_error": "In our tests on 74 crystals, 83 quadrupole couplings of various elements lay typically 10% from the measured ones, and within 25% four times in five, though small ones can be far off."}, "notes": ["The gradients are for atoms at rest. Vzz is the tensor's principal value of largest size. A coupling is the size of eQVzz/h, for the isotope's tabulated quadrupole moment Q (Stone, IAEA, INDC(NDS)-0833, 2021). A site's number counts its element's sites in the structure's order.", "The remaining notes are on the crystal's structure and ground state.", "The gap in r²SCAN+rVV10 is typically 20 to 30% too narrow, by our tests."], "caution": "Some of these results are doubtful; see the notes after them.", "values": {"sites": {"Ba1": {"Vzz_1e21_V_per_m2": -8.32, "asymmetry": 0.31, "isotope": "137Ba", "quadrupole_coupling_size_MHz": 47.5, "highest_NQR_line_MHz": 24.1}, "Ba2": {"Vzz_1e21_V_per_m2": 3.19, "asymmetry": 0.64, "isotope": "137Ba", "quadrupole_coupling_size_MHz": 18.2, "highest_NQR_line_MHz": 9.7}, "Sc": {"Vzz_1e21_V_per_m2": 1.23, "asymmetry": 0.68, "isotope": "45Sc", "quadrupole_coupling_size_MHz": 6.56, "highest_NQR_line_MHz": 1.34}, "Al": {"Vzz_1e21_V_per_m2": -1.38, "asymmetry": 0.63, "Vzz_axis": "towards a neighbouring Se", "isotope": "27Al", "quadrupole_coupling_size_MHz": 4.9, "highest_NQR_line_MHz": 1.38}, "Se1": {"Vzz_1e21_V_per_m2": 16.1, "asymmetry": 0.37}, "Se2": {"Vzz_1e21_V_per_m2": -5.09, "asymmetry": 0.93}, "Se3": {"Vzz_1e21_V_per_m2": 7.23, "asymmetry": 0.6}, "Se4": {"Vzz_1e21_V_per_m2": -3.52, "asymmetry": 0.55}, "Se5": {"Vzz_1e21_V_per_m2": 15.0, "asymmetry": 0.24}}}, "structure": {"cell": {"a": 4.107, "b": 18.557, "c": 13.191}, "sites": [["Ba", "4a", 0, 0.1207, 0], ["Ba", "4a", 0, 0.1304, 0.3662], ["Sc", "4a", 0, 0.2075, 0.661], ["Al", "4a", 0, 0.4378, 0.2542], ["Se", "4a", 0, 0.0498, 0.6521], ["Se", "4a", 0, 0.2955, 0.0291], ["Se", "4a", 0, 0.3124, 0.306], ["Se", "4a", 0, 0.3462, 0.6806], ["Se", "4a", 0, 0.5, 0.4079]], "relaxed_in": "r²SCAN+rVV10", "starting_structure": "a calculated one from the Alexandria database"}, "ground_state": {"method": "r²SCAN+rVV10", "program": "dft", "energy_above_hull_meV_per_atom": 9, "magnetic_order": "none"}, "notes_on_the_results": {"notes": ["By Löwdin's projections, Al's p orbital along the axis of Vzz holds 0.58 electrons, and the two across it 0.56 each on average. These counts move charge from anions to cations, so they compare only between sites with like neighbours, and to about 0.03 electron. In our tests an imbalance of under 0.2 electron followed the gradient poorly.", "Where the asymmetry is near 1, Vzz's sign and axis say little."]}, "run_times": {"this_property": ["r²SCAN+rVV10 single point with electric field gradients (18 atoms, 80 k-points): 22 s on 16 vCPUs (AMD EPYC).", "r²SCAN+rVV10 single point (18 atoms, 80 k-points): 34 s on 16 vCPUs (AMD EPYC).", "Together these used 15 vCPU-minutes."]}}